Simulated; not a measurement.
{"formula": "RbCe2Br8", "space_group": "P-1", "property": "Bader charges", "method": {"name": "r²SCAN+U (U = 1 eV on Ce), with Bader's analysis of the density", "program": "our DFT code", "known_error": "In our tests on over 100 crystals, our DFT code's and VASP's mean charges of an element differed by 0.01 e in the median, and by about 0.3 e at most, in perchlorates, where our DFT code's match a calculation with all the electrons."}, "notes": ["A Bader charge is not an oxidation state: in a salt it's usually smaller, and in an alloy it also counts how the atoms share the space.", "Our own script averages the atoms' charges, and gives any maximum of the density on a bond between two like atoms of a non-metal or metalloid to those atoms.", "Electrons between the atoms, as in an electride, count as an atom's unless the density has a maximum there.", "The remaining notes are on the crystal's structure and ground state.", "An order of f orbitals can distort a crystal far more here than it really does.", "r²SCAN+U can choose the wrong magnetic order, or give one to a crystal that really has none."], "caution": "The crystal's structure or ground state is in some doubt; see the notes after the results.", "structure": {"cell": {"a": 7.177, "b": 7.236, "c": 8.705, "alpha": 82.14, "beta": 73.81, "gamma": 77.93}, "sites": [["Rb", "1a", 0, 0, 0], ["Ce", "2i", 0.3209, 0.3078, 0.4424], ["Br", "2i", 0.0767, 0.6572, 0.3332], ["Br", "2i", 0.2762, 0.928, 0.6045], ["Br", "2i", 0.3172, 0.1752, 0.1629], ["Br", "2i", 0.4009, 0.4308, 0.7186]], "relaxed_in": "r²SCAN+U (U = 1 eV on Ce)", "starting_structure": "a guess, made by putting other elements into another crystal's structure, and relaxing or resizing it with learned potentials"}, "values": {"mean_charges_e": {"Rb": 0.9, "Ce": 2.07, "Br": -0.63}, "mean_basin_volumes_Å3": {"Rb": 30.9, "Ce": 19.5, "Br": 40.1}}, "ground_state": {"method": "r²SCAN+U", "program": "our DFT code", "energy_above_hull_meV_per_atom": 49, "magnetic_order": "ferromagnetic", "kind_of_order_is_decided_in_this_method": false}, "notes_on_the_results": {"notes": ["The basins leave out 8% of the cell, where the density is under 0.001 electrons per bohr³.", "The remaining notes are on the crystal's structure and ground state.", "The crystal's relaxation moved far from the starting structure.", "The crystal's relaxation began in space group C2/m with 11 atoms in the primitive cell, and didn't keep that symmetry.", "The magnetic order is undecided, since the lowest states are too close to rank with confidence.", "An earlier run with moments ended about 12 meV per atom below the ground state that is given, in a state of the electrons that the final runs didn't find again. So the crystal's energy is probably too high by about that, and the differences between its magnetic orders are in doubt.", "The ground state's Fermi level lies less than 0.1 eV above a gap of about 0.5 eV, with 1 electron between them for every 11 atoms, and less than 0.1 eV below a gap of about 1.0 eV, with 1 hole between them for every 11 atoms.", "The crystal comes out as a metal with its U, which suits insulators: a U favours moments, and an order of charges or orbitals that would open a gap can be missed."]}, "run_times": {"this_property": ["Our DFT code, r²SCAN+U single point with Bader charges (11 atoms, 280 k-points, spin-polarised): 4.4 min on 16 vCPUs (Intel Xeon)."]}}